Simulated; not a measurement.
{"formula": "CaGe(SO4)3", "space_group": "R3c", "property": "band gap under pressure", "method": {"name": "r²SCAN, from cells of slightly less and more volume with the shape and atoms relaxed, at 0 K", "program": "dft", "known_error": "In our tests of r²SCAN on nine mostly stiff crystals without moments, the gap's dE/d ln V was on average 1.0 eV from the measured one and its dE/dP 7 meV per GPa, though a soft crystal's error per GPa can be many times that."}, "notes": ["The remaining notes are on the crystal's structure and ground state.", "The gap in r²SCAN is typically 20 to 30% too narrow, by our tests."], "caution": "The crystal's structure or ground state is in some doubt; see the notes after the results.", "values": {"gap_slope_with_pressure_meV_per_GPa": 186, "gap_slope_with_log_volume_eV": -13.3, "least_direct_gap_slope_with_log_volume_eV": -13.3, "hydrostatic_bulk_modulus_GPa": 71.4}, "structure": {"cell": {"a": 8.476, "c": 21.963}, "sites": [["Ca", "6a", 0, 0, -0.001], ["Ge", "6a", 0, 0, 0.2189], ["S", "18b", 0.0976, 0.3621, 0.2888], ["O", "18b", 0.0347, 0.2869, 0.9809], ["O", "18b", 0.1233, 0.2034, 0.2712], ["O", "18b", 0.1349, 0.482, 0.238], ["O", "18b", 0.2439, 0.4512, 0.3381]], "relaxed_in": "r²SCAN", "starting_structure": "a calculated one from the Materials Project"}, "ground_state": {"method": "r²SCAN", "program": "dft", "energy_above_hull_meV_per_atom": 4, "band_gap_eV": 3.48, "magnetic_order": "none"}, "notes_on_the_results": {"notes": ["With 2% less and more volume (steps of 0.02 in ln V), and the shape and atoms relaxed, the pressure changes by +1.47 and −1.38 GPa, which is a bulk modulus of 71.4 GPa. Each 1% of volume changes a by 0.35% and c by 0.29%.", "The r²SCAN gap changes by +265 meV when squeezed and by −266 meV when stretched, so dE/d ln V is −13.26 eV and dE/dP is 185.7 meV per GPa.", "The gap stays direct, so the least direct gap has nearly the same slope.", "The remaining notes are on the crystal's structure and ground state.", "The crystal's relaxation moved far from the starting structure."]}, "run_times": {"this_property": ["r²SCAN relaxation in a fixed cell, 7 runs (34 atoms, 108 k-points): from 22 s (3 steps) to 56 s (7 steps) on 16 vCPUs (AMD EPYC), summing to 3.8 min.", "r²SCAN single point with band energies, 3 runs (34 atoms, bands at 24 k-points): from 15 s (25 k-points) to 17 s (3×3×3 k-mesh) on 16 vCPUs (AMD EPYC), summing to 48 s.", "Together these used 73 vCPU-minutes."]}}